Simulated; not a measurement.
{"formula": "Ti2AuSn", "space_group": "P4/mmm", "property": "Mössbauer parameters", "of": {"nucleus": "197Au"}, "method": {"name": "r²SCAN", "program": "dft", "known_error": "Those of linear gold(I) were 11 to 38% too small, and those of square-planar gold(III) up to 1.9 mm/s off, most of all where the measured one is near zero. These runs use the DFT code's usual PAW data, as the ground state did."}, "notes": ["The hyperfine field rests on the calculated magnetic order, leaves out its orbital and dipolar parts, which can be as large, and isn't given as a value. It has hardly been tested at this nucleus, and may be several times off.", "Spin–orbit coupling is left out, which can move the gradients at and beside Au and Sn. In our tests it moved some heavy elements' by next to nothing, and Bi's in Bi₂Se₃ by over half.", "The gradients are those of the magnetic state, whose order, uneven filling of the orbitals or slight distortion can give a site a gradient or an asymmetry that the structure's symmetry forbids.", "The line was fitted to shifts from −1.47 to +2.45 mm/s, so one outside that range may be further off.", "The remaining notes are on the crystal's structure and ground state.", "r²SCAN can give a metal moments that are too large, or that the real one lacks, and can choose the wrong order."], "structure": {"cell": {"a": 4.116, "c": 4.251}, "sites": [["Ti", "2e", 0, 0.5, 0.5], ["Au", "1a", 0, 0, 0], ["Sn", "1c", 0.5, 0.5, 0]], "relaxed_in": "r²SCAN", "starting_structure": "a calculated one from the Alexandria database"}, "values": {"sites": {"Au": {"isomer_shift_mm_per_s": null, "quadrupole_splitting_mm_per_s": -3.04, "Vzz_1e21_V_per_m2": -28.7, "asymmetry": 0, "Vzz_axis": "along c", "contact_hyperfine_field_T": null}}}, "ground_state": {"method": "r²SCAN", "program": "dft", "energy_above_hull_meV_per_atom": 0, "magnetic_order": "antiferromagnetic"}, "notes_on_the_results": {"notes": ["The parameters are for atoms at rest. Velocities are for the γ ray of 77.3 keV. The splitting has the sign of eQVzz, for the ground level's tabulated quadrupole moment Q of +547 mb (Stone, IAEA, INDC(NDS)-0833, 2021).", "At Au the isomer shift comes out as +3.46 mm/s.", "At Au the calculation gives a contact hyperfine field of zero.", "By Löwdin's projections in the DFT code, Au's d orbitals hold 9.56 electrons, and dxy + dx²−y² − (dxz + dyz)/2 − dz² is +0.02, with z along the axis of Vzz. These counts move charge from anions to cations, so they compare only between sites with like neighbours, and to about 0.03 electron. A positive imbalance makes Vzz more positive, but uneven p orbitals, which aren't counted, often outweigh it.", "The isomer shift is against a source in Pt, from the density at the nucleus by a straight line that is fitted to the measured shifts of 12 sites. It misses those by nearly a fifth of their range, so the shift isn't given as a value."]}, "run_times": {"this_property": ["r²SCAN single point with electric field gradients (8 atoms, 2,700 k-points, spin-polarised): 90 s on 16 vCPUs (Intel Xeon).", "r²SCAN single point with electric field gradients on a coarser k-mesh as a check (8 atoms, 1,210 k-points, spin-polarised): 86 s on 4 vCPUs (Intel Xeon).", "r²SCAN single point (8 atoms, 576 k-points, spin-polarised): 43 s on 4 vCPUs (AMD EPYC).", "Together these used 33 vCPU-minutes."]}}